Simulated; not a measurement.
{"formula": "BaBrCl", "space_group": "Pnma", "property": "phonon spectrum", "method": {"name": "harmonic phonons by finite displacements in r²SCAN+rVV10", "program": "The DFT code for the forces and phonopy 4.13 for the interpolation, with our own scripts for the force constants and sums", "known_error": "In our tests of r²SCAN on insulators without moments, the highest optical frequency at Γ, without any longitudinal shift, was typically 1.3% from the measured one (91 crystals) and the entropy at 298 K 1.2% (62), with nine in ten within about 6 and 4%, but one soft polar mode was 30% too low."}, "notes": ["The force constants are from frozen waves at 12 distinct wavevectors, on a superlattice that is at least 15 Å across.", "The LO–TO splitting is from Born charges and ε∞ found by perturbation theory with r²SCAN.", "The optical frequencies at Γ are without the shift of the longitudinal modes.", "The sums over the modes are given whether or not the crystal survives to each temperature, and leave out anharmonicity and thermal expansion.", "An instability between the calculated wavevectors could be missed, as could a weak one to a uniform strain.", "The Debye temperature is that of a Debye spectrum with the same mean frequency, and can lie far from the usual one, which rests on the sound waves.", "The dispersion's lines are in the reciprocal axes of the conventional cell, and run from Γ up to the wave that doubles the primitive cell. A point with * is interpolated, which is least sure for the lowest branches, and can make a real mode imaginary. At ζ = 0 the longitudinal modes have their shift for that direction.", "Wavevectors q are in the reciprocal axes of the conventional cell.", "The remaining notes are on the crystal's structure and ground state.", "The gap of a halide in r²SCAN+rVV10 is typically 25 to 35% too narrow, by our tests."], "caution": "The crystal's structure or ground state is in some doubt; see the notes after the results.", "values": {"has_imaginary_modes": false, "highest_frequency_cm-1": 189, "optical_frequencies_at_gamma_cm-1": [22, 24, 45, 49, 55, 57, 76, 78, 97, 97, 102, 105, 107, 108, 109, 110, 114, 118, 119, 120, 121, 130, 132, 135, 136, 137, 138, 143, 147, 149, 151, 164, 164], "highest_longitudinal_frequency_at_gamma_cm-1": 189, "frequencies_at_zone_boundary_cm-1": {"q = (0, 0, 1/2)": [13, 13, 18, 18, 43, 43, 53, 53, 66, 66, 83, 83, 102, 102, 106, 106, 106, 106, 115, 115, 122, 122, 123, 123, 128, 128, 130, 130, 141, 141, 150, 150, 157, 157, 180, 180], "q = (1/2, 0, 0)": [21, 21, 33, 33, 46, 46, 47, 47, 57, 57, 77, 77, 96, 96, 99, 99, 109, 109, 121, 121, 127, 127, 130, 130, 131, 131, 134, 134, 140, 140, 147, 147, 150, 150, 180, 180], "q = (1/2, 1/2, 0)": [29, 29, 29, 29, 56, 56, 56, 56, 88, 88, 88, 88, 92, 92, 92, 92, 105, 105, 105, 105, 125, 125, 125, 125, 131, 131, 131, 131, 144, 144, 144, 144, 158, 158, 158, 158], "q = (1/2, 1/2, 1/2)": [29, 29, 29, 29, 55, 55, 55, 55, 81, 81, 81, 81, 97, 97, 97, 97, 110, 110, 110, 110, 118, 118, 118, 118, 132, 132, 132, 132, 147, 147, 147, 147, 158, 158, 158, 158], "q = (1/2, 0, 1/2)": [33, 33, 37, 37, 42, 42, 46, 46, 67, 67, 68, 68, 97, 97, 100, 100, 108, 108, 119, 119, 122, 122, 123, 123, 131, 131, 140, 140, 140, 140, 144, 144, 153, 153, 184, 184], "q = (0, 1/2, 1/2)": [35, 35, 52, 52, 62, 62, 68, 68, 75, 75, 78, 78, 84, 84, 92, 92, 98, 98, 115, 115, 119, 119, 122, 122, 130, 130, 138, 138, 144, 144, 148, 148, 149, 149, 167, 167], "q = (0, 1/2, 0)": [41, 41, 52, 52, 56, 56, 64, 64, 76, 76, 78, 78, 87, 87, 100, 100, 102, 102, 110, 110, 115, 115, 124, 124, 127, 127, 138, 138, 142, 142, 146, 146, 156, 156, 165, 165]}, "dispersion_cm-1": {"(ζ, 0, 0)": {"ζ = 0": [0, 0, 0, 22, 24, 45, 49, 57, 64, 76, 78, 97, 97, 102, 105, 108, 109, 110, 110, 118, 119, 120, 121, 123, 130, 132, 135, 137, 138, 143, 147, 149, 151, 159, 164, 187], "ζ = 1/4*": [11, 19, 26, 28, 32, 40, 47, 54, 61, 69, 76, 91, 96, 96, 102, 102, 106, 113, 116, 122, 122, 123, 128, 128, 130, 131, 135, 138, 138, 142, 142, 149, 151, 156, 171, 185], "ζ = 1/2": [21, 21, 33, 33, 46, 46, 47, 47, 57, 57, 77, 77, 96, 96, 99, 99, 109, 109, 121, 121, 127, 127, 130, 130, 131, 131, 134, 134, 140, 140, 147, 147, 150, 150, 180, 180]}, "(0, ζ, 0)": {"ζ = 0": [0, 0, 0, 22, 24, 45, 49, 55, 57, 76, 78, 97, 97, 102, 105, 107, 108, 109, 114, 118, 119, 120, 121, 123, 132, 135, 136, 137, 138, 143, 147, 149, 151, 164, 164, 185], "ζ = 1/4": [20, 30, 42, 42, 42, 48, 60, 70, 70, 71, 75, 85, 90, 92, 95, 99, 107, 110, 113, 114, 121, 122, 124, 126, 128, 128, 131, 138, 139, 144, 146, 147, 154, 161, 163, 178], "ζ = 1/2": [41, 41, 52, 52, 56, 56, 64, 64, 76, 76, 78, 78, 87, 87, 100, 100, 102, 102, 110, 110, 115, 115, 124, 124, 127, 127, 138, 138, 142, 142, 146, 146, 156, 156, 165, 165]}, "(0, 0, ζ)": {"ζ = 0": [0, 0, 0, 22, 32, 45, 49, 55, 57, 76, 78, 97, 97, 102, 105, 107, 108, 109, 110, 114, 118, 120, 121, 130, 132, 132, 135, 136, 137, 143, 147, 149, 151, 159, 164, 189], "ζ = 1/4*": [6, 9, 19, 24, 27, 50, 52, 53, 56, 75, 78, 94, 99, 99, 104, 105, 109, 110, 113, 117, 118, 119, 121, 129, 130, 130, 131, 133, 139, 142, 149, 149, 152, 159, 170, 186], "ζ = 1/2": [13, 13, 18, 18, 43, 43, 53, 53, 66, 66, 83, 83, 102, 102, 106, 106, 106, 106, 115, 115, 122, 122, 123, 123, 128, 128, 130, 130, 141, 141, 150, 150, 157, 157, 180, 180]}}, "density_of_states": {"bin_width_cm-1": 10, "percent_of_modes": [0, 1, 4, 5, 5, 6, 3, 4, 5, 8, 8, 9, 10, 9, 10, 6, 3, 2, 1]}, "mean_frequency_cm-1": 103, "mean_frequency_by_element_cm-1": {"Ba": 82, "Br": 102, "Cl": 126}, "debye_temperature_of_the_mean_frequency_K": 198, "widest_gap_cm-1": 0, "zero_point_energy_meV_per_atom": 19.2, "vibrational_free_energy_meV_per_atom": {"50 K": 18, "100 K": 10, "200 K": -20, "298 K": -62, "600 K": -234, "1000 K": -523}, "vibrational_entropy_J_per_K_mol_atoms": {"50 K": 8.6, "100 K": 20.4, "200 K": 35.9, "298 K": 45.5, "600 K": 62.8, "1000 K": 75.5}, "isochoric_heat_capacity_J_per_K_mol_atoms": {"50 K": 12.9, "100 K": 20.5, "200 K": 23.7, "298 K": 24.4, "600 K": 24.8, "1000 K": 24.9}, "isochoric_specific_heat_at_298_K_J_per_g_K": 0.289, "mean_on_site_force_constant_N_per_m": {"Ba": 68, "Br": 55, "Cl": 36}, "rms_displacement_along_one_axis_at_298_K_Å": {"Ba": 0.151, "Br": 0.151, "Cl": 0.168}, "rms_displacement_along_one_axis_at_0_K_Å": {"Ba": 0.046, "Br": 0.052, "Cl": 0.067}, "rms_displacement_by_axis_at_298_K_Å": {"Ba": {"a": 0.153, "b": 0.149, "c": 0.151}, "Br": {"a": 0.163, "b": 0.147, "c": 0.141}, "Cl": {"a": 0.159, "b": 0.17, "c": 0.176}}}, "structure": {"cell": {"a": 7.928, "b": 4.918, "c": 9.944}, "sites": [["Ba", "4c", 0.23, 0.25, 0.1059], ["Br", "4c", 0.1432, 0.25, 0.4202], ["Cl", "4c", 0.5156, 0.25, 0.661]], "relaxed_in": "r²SCAN+rVV10", "starting_structure": "a calculated one from the Materials Project"}, "ground_state": {"method": "r²SCAN+rVV10", "program": "dft", "energy_above_hull_meV_per_atom": 82, "magnetic_order": "none"}, "notes_on_the_results": {"notes": ["The zone's boundary is listed only where a wave doubles the cell. The softest mode there has 60% of its kinetic energy on Ba, 27% on Br and 13% on Cl, and moves the atoms mostly along b.", "The spectrum has no gap wider than 6 cm⁻¹.", "The remaining notes are on the crystal's structure and ground state.", "The crystal lies 82 meV per atom above another structure of this formula, one from the Materials Project in space group Pnma too but with its atoms arranged differently."]}, "run_times": {"this_property": ["r²SCAN+rVV10 single point, 13 runs (12 atoms, 32 k-points): 15 to 21 s each on 4 vCPUs (AMD EPYC), summing to 4.1 min.", "r²SCAN+rVV10 single point, 58 runs: from 9 s (24 atoms, 16 k-points) to 38 s (48 atoms, 2×2×2 k-mesh) on 16 vCPUs, summing to 17 min.", "r²SCAN DFPT permittivity and Born charges with their ground state (12 atoms, 45 k-points, further k-points of its own for the field's response): 19 s on 16 vCPUs (AMD EPYC).", "phonopy, phonon spectrum and thermal properties from given force constants (12 atoms): 2 s on 4 vCPUs (AMD EPYC).", "phonopy, phonon density of states from given force constants (12 atoms): 1 s on 4 vCPUs (AMD EPYC).", "phonopy, phonon dispersion from given force constants (12 atoms): 1 s on 4 vCPUs (AMD EPYC).", "Together these used 4.8 vCPU-hours."]}}